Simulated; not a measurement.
{"formula": "La2MnAuC", "space_group": "P4/mmm", "property": "electric field gradients and quadrupole couplings", "method": {"name": "r²SCAN", "program": "dft", "known_error": "These runs use the DFT code's usual PAW data, as the ground state did."}, "notes": ["The gradients are for atoms at rest. Vzz is the tensor's principal value of largest size. A coupling is the size of eQVzz/h, for the isotope's tabulated quadrupole moment Q (Stone, IAEA, INDC(NDS)-0833, 2021).", "Spin–orbit coupling is left out, which can move the gradients at and beside Au. In our tests it moved some heavy elements' by next to nothing, and Bi's in Bi₂Se₃ by over half.", "The gradients are those of the magnetic state, whose order, uneven filling of the orbitals or slight distortion can give a site a gradient or an asymmetry that the structure's symmetry forbids. Where it makes a site's atoms differ, the largest is given. An NQR line leaves out the hyperfine field of that order, which would split it.", "The remaining notes are on the crystal's structure and ground state.", "r²SCAN can give a metal moments that are too large, or that the real one lacks, and can choose the wrong order."], "caution": "Some of these results are doubtful; see the notes after them.", "structure": {"cell": {"a": 5.321, "c": 3.949}, "sites": [["La", "2e", 0, 0.5, 0.5], ["Mn", "1a", 0, 0, 0], ["Au", "1c", 0.5, 0.5, 0], ["C", "1b", 0, 0, 0.5]], "relaxed_in": "r²SCAN", "starting_structure": "a calculated one from the Alexandria database"}, "values": {"sites": {"La": {"Vzz_1e21_V_per_m2": -30.3, "asymmetry": 0.01, "isotope": "139La", "quadrupole_coupling_size_MHz": 151, "highest_NQR_line_MHz": 32.4}, "Mn": {"Vzz_1e21_V_per_m2": -20.3, "asymmetry": 0.0, "isotope": "55Mn", "quadrupole_coupling_size_MHz": 162, "highest_NQR_line_MHz": 48.7}, "Au": {"Vzz_1e21_V_per_m2": 7.02, "asymmetry": 0.0, "Vzz_axis": "along c", "isotope": "197Au", "quadrupole_coupling_size_MHz": 92.8, "highest_NQR_line_MHz": 46.4}, "C": {"Vzz_1e21_V_per_m2": -1.08, "asymmetry": 0.0}}}, "ground_state": {"method": "r²SCAN", "program": "dft", "energy_above_hull_meV_per_atom": 38, "magnetic_order": "antiferromagnetic"}, "notes_on_the_results": {"notes": ["By Löwdin's projections in the DFT code, Au's d orbitals hold 9.62 electrons, and dxy + dx²−y² − (dxz + dyz)/2 − dz² is 0.00, with z along the axis of Vzz. These counts move charge from anions to cations, so they compare only between sites with like neighbours, and to about 0.03 electron. A positive imbalance makes Vzz more positive, but uneven p orbitals, which aren't counted, often outweigh it.", "The gradient at Au is less sure than the known error says. Those of linear gold(I) were 11 to 38% too small, and those of square-planar gold(III) up to 1.9 mm/s off, most of all where the measured one is near zero.", "At La, Mn and C, a coarser mesh of k-points may change the gradient by up to a quarter, or by 0.04 × 10²¹ V/m² where it is small."]}, "run_times": {"this_property": ["r²SCAN single point with electric field gradients (10 atoms, 1,694 k-points, spin-polarised): 86 s on 16 vCPUs (Intel Xeon).", "r²SCAN single point with electric field gradients on a coarser k-mesh as a check (10 atoms, 810 k-points, spin-polarised): 1.9 min on 4 vCPUs (Intel Xeon).", "r²SCAN single point (10 atoms, 392 k-points, spin-polarised): 20 s on 16 vCPUs (Intel Xeon).", "Together these used 36 vCPU-minutes."]}}